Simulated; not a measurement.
{"material": "amorphous Sm₀.₆Al₀.₄O₁.₅ on 4H-SiC", "family": "amorphous insulators on GaN and silicon carbide", "design": {"channel": "4H-SiC", "host": "Sm", "guest": "Al", "share": 0.4, "nitrogen": 0}, "what": "one cell of amorphous Sm₀.₆Al₀.₄O₁.₅", "formula": "Al17Sm25O63", "method": "Quenched from the melt with the learned potential PET-MAD, which also gave the vibrations, and relaxed with its cell in r²SCAN (our DFT code). The gap with vibrations is from one snapshot, so its difference from the gap at rest is noisy. A gap is at Γ. It passes over one filled level for every 20 anions, and up to as many empty ones that are spread over fewer than ten atoms. The optical permittivity is from r²SCAN in VASP.", "check_against_measurements": {"summary": "Barriers for holes were compared with 18 photoemission values from three groups, mostly of simple oxides on GaN. A change of insulator within one group's values was 0.63 eV off, against 1.03 eV for predicting no change, but among the metal oxides alone it was hardly better than predicting no change. Barriers for electrons failed the same check (1.6 eV off, no better than no change), and oxynitrides, the interface's own dipole and the other properties are unchecked.", "properties": {"barrier for holes": {"bar": "missed, with an error in a change of 0.63 eV, where 0.5 was allowed and predicting no change gives 1.03", "least_change_taken_as_resolved": "0.65 eV"}}, "failed": {"barrier for electrons": "an error in a change of 1.63 eV, against a bar of 0.50 and 1.60 for predicting no change"}}, "known_limit": "Against 12 measured cases on GaN and SiC, ten of this method's conduction edges were within about 0.8 eV, as often high as low. MgO's was about 3 eV too low, and that of an oxide of Al and Ti 1.5 eV too high. So a change in the barrier for electrons between insulators was no better than predicting none. Where our DFT code holds a lanthanide's 4f shell in the core, it uses pslibrary's PAW files with an added f projector. That projector was set by agreement with VASP, so a repeat in VASP isn't wholly independent.", "caveats": ["The learned potential treated Sm as Y. DFT has Sm with its 4f shell in the core, so the edges leave out any 4f levels.", "By our own rule, a cell is partly crystallised if its cations' strongest Bragg peak is over half a perfect crystal's. Glassy ones have 0.15 to 0.4 of it, and some lie between.", "The hybrid's gaps of these glasses can miss those of real films by about 2 eV either way. Silica's is 9.9 eV against a measured 8.9 (Afanas'ev and Stesmans, 2000), and MgO's barriers on GaN are 2.3 eV for holes and 0.1 for electrons, against a measured 1.2 and 2.8 (Supardan and colleagues, 2019)."], "quench_ps": 13.8, "partly_crystallised": false, "density_g_cm3": 5.865, "optical_permittivity_zz": 3.547, "gap_ev": {"r2scan": 4.454, "hse06": 5.454, "dielectric_dependent_pbe0": 6.48, "dielectric_dependent_pbe0_with_vibrations": 6.263}, "cations": {"Al": {"anions_around": 4.235, "median_bond_angstrom": 1.779}, "Sm": {"anions_around": 6.76, "median_bond_angstrom": 2.375}}, "largest_force_left_ev_angstrom": 0.025, "structure_from_learned_potential": {"lattice_angstrom": [[11.201, 0.0, 0.0], [0.0, 11.201, 0.0], [0.0, 0.0, 11.201]], "sites_fractional": [["Al", 0.3305, 0.2313, 0.8962], ["O", 0.7458, 0.4305, 0.7979], ["O", 0.4585, 0.1422, 0.8976], ["Al", 0.1784, 0.7181, 0.695], ["Sm", 0.0671, 0.2558, 0.9793], ["O", 0.8569, 0.9927, 0.0013], ["O", 0.2834, 0.8102, 0.4944], ["Sm", 0.8906, 0.3209, 0.7261], ["O", 0.0624, 0.3766, 0.1692], ["O", 0.5921, 0.4099, 0.9874], ["O", 0.8712, 0.1936, 0.563], ["O", 0.2737, 0.2698, 0.0382], ["O", 0.2468, 0.9959, 0.3293], ["O", 0.7653, 0.8863, 0.7802], ["Sm", 0.5852, 0.8261, 0.1294], ["Al", 0.4252, 0.006, 0.9734], ["Sm", 0.5424, 0.5764, 0.3328], ["O", 0.5704, 0.237, 0.198], ["Al", 0.2313, 0.6539, 0.4677], ["Sm", 0.7085, 0.564, 0.6466], ["O", 0.3048, 0.2617, 0.3014], ["Al", 0.5533, 0.0853, 0.2363], ["Sm", 0.8713, 0.0354, 0.1882], ["Sm", 0.9666, 0.5339, 0.4841], ["O", 0.9741, 0.1333, 0.8233], ["O", 0.1479, 0.5221, 0.4309], ["O", 0.6575, 0.6463, 0.1829], ["Sm", 0.6453, 0.8314, 0.479], ["O", 0.1539, 0.014, 0.5862], ["O", 0.0261, 0.4667, 0.6656], ["O", 0.1224, 0.6496, 0.8243], ["O", 0.7263, 0.4478, 0.2967], ["Al", 0.5314, 0.1051, 0.5363], ["Al", 0.946, 0.791, 0.6428], ["O", 0.9616, 0.3528, 0.3956], ["Sm", 0.2124, 0.3889, 0.6885], ["O", 0.6762, 0.9914, 0.2158], ["O", 0.5016, 0.8062, 0.6153], ["O", 0.3874, 0.6246, 0.9072], ["Sm", 0.3932, 0.462, 0.0133], ["Al", 0.9909, 0.5642, 0.7881], ["O", 0.4313, 0.4426, 0.2105], ["Al", 0.4845, 0.3639, 0.5617], ["Sm", 0.1465, 0.0194, 0.7754], ["Sm", 0.7462, 0.3056, 0.4277], ["Sm", 0.4399, 0.6484, 0.7262], ["O", 0.3394, 0.3168, 0.5625], ["Al", 0.7894, 0.5713, 0.2252], ["O", 0.6249, 0.6761, 0.7963], ["O", 0.5249, 0.481, 0.656], ["Sm", 0.2473, 0.1123, 0.1741], ["Sm", 0.9084, 0.8186, 0.9288], ["Al", 0.3643, 0.8849, 0.6063], ["Sm", 0.713, 0.57, 0.9492], ["O", 0.0786, 0.7341, 0.5689], ["O", 0.8887, 0.649, 0.6723], ["O", 0.3834, 0.3664, 0.8342], ["O", 0.0433, 0.7462, 0.0763], ["O", 0.8999, 0.6216, 0.9053], ["O", 0.8806, 0.8848, 0.5385], ["O", 0.9591, 0.8914, 0.2766], ["O", 0.4422, 0.0268, 0.1365], ["O", 0.0517, 0.1419, 0.1436], ["O", 0.1155, 0.2576, 0.5895], ["O", 0.5004, 0.1323, 0.3819], ["O", 0.5342, 0.3816, 0.4148], ["O", 0.6579, 0.0181, 0.5402], ["O", 0.2692, 0.6032, 0.6268], ["Sm", 0.0889, 0.9133, 0.4346], ["O", 0.8091, 0.4244, 0.5619], ["O", 0.8564, 0.2396, 0.01], ["Sm", 0.0212, 0.5386, 0.0512], ["Sm", 0.2561, 0.7376, 0.9904], ["O", 0.8384, 0.2166, 0.2608], ["O", 0.7215, 0.7709, 0.9897], ["Sm", 0.3398, 0.8204, 0.3003], ["O", 0.3514, 0.6178, 0.3653], ["O", 0.6742, 0.6417, 0.4717], ["O", 0.5288, 0.8964, 0.9303], ["O", 0.2668, 0.9818, 0.9625], ["O", 0.74, 0.1659, 0.8013], ["O", 0.0118, 0.8686, 0.7653], ["O", 0.0615, 0.1479, 0.3743], ["Al", 0.8424, 0.1198, 0.9125], ["Sm", 0.7275, 0.3279, 0.1236], ["O", 0.5327, 0.8073, 0.3286], ["O", 0.2815, 0.8317, 0.7369], ["Sm", 0.2574, 0.1522, 0.4807], ["O", 0.5738, 0.241, 0.6087], ["Al", 0.6469, 0.8226, 0.8572], ["O", 0.9238, 0.6317, 0.2785], ["Al", 0.9985, 0.2589, 0.2598], ["Al", 0.0035, 0.2329, 0.4908], ["Sm", 0.8077, 0.0303, 0.656], ["Al", 0.461, 0.3053, 0.2923], ["O", 0.3985, 0.0378, 0.5854], ["O", 0.0248, 0.4221, 0.8852], ["O", 0.2218, 0.5562, 0.0871], ["O", 0.1996, 0.2086, 0.8172], ["Al", 0.0172, 0.7535, 0.2336], ["O", 0.3893, 0.7756, 0.1194], ["O", 0.1466, 0.7463, 0.323], ["Sm", 0.2356, 0.4626, 0.2663], ["Sm", 0.5873, 0.3, 0.8149], ["O", 0.8296, 0.4965, 0.0927]]}, "structure_after_r2scan": {"lattice_angstrom": [[11.317, 0.023, -0.068], [0.023, 11.393, 0.009], [-0.068, 0.009, 11.475]], "sites_fractional": [["Al", 0.332, 0.2328, 0.8971], ["O", 0.7467, 0.4302, 0.7985], ["O", 0.4554, 0.141, 0.9044], ["Al", 0.1754, 0.722, 0.6885], ["Sm", 0.0693, 0.2566, 0.9781], ["O", 0.8581, 0.9941, 0.9921], ["O", 0.2773, 0.8103, 0.4962], ["Sm", 0.8962, 0.3217, 0.7202], ["O", 0.065, 0.3748, 0.175], ["O", 0.5904, 0.4052, 0.9877], ["O", 0.8735, 0.1898, 0.556], ["O", 0.2771, 0.2734, 0.0354], ["O", 0.2465, 0.9948, 0.3294], ["O", 0.7524, 0.8832, 0.7804], ["Sm", 0.5907, 0.8273, 0.1306], ["Al", 0.428, 0.0065, 0.9783], ["Sm", 0.5501, 0.5806, 0.3348], ["O", 0.5744, 0.2322, 0.2205], ["Al", 0.2291, 0.6544, 0.4667], ["Sm", 0.7082, 0.5665, 0.6492], ["O", 0.316, 0.2613, 0.2995], ["Al", 0.5538, 0.0805, 0.248], ["Sm", 0.8746, 0.0347, 0.1805], ["Sm", 0.9558, 0.5359, 0.4763], ["O", 0.9739, 0.1371, 0.8242], ["O", 0.1434, 0.5273, 0.4327], ["O", 0.6635, 0.6407, 0.1765], ["Sm", 0.6569, 0.8363, 0.4791], ["O", 0.1471, 0.0231, 0.5812], ["O", 0.0205, 0.4785, 0.6661], ["O", 0.1084, 0.6729, 0.8166], ["O", 0.7318, 0.4496, 0.2997], ["Al", 0.5305, 0.0952, 0.5436], ["Al", 0.9419, 0.7909, 0.6352], ["O", 0.9604, 0.3518, 0.3962], ["Sm", 0.2094, 0.3944, 0.6905], ["O", 0.6785, 0.9919, 0.2245], ["O", 0.4986, 0.7996, 0.6081], ["O", 0.3736, 0.6243, 0.9022], ["Sm", 0.3894, 0.463, 0.014], ["Al", 0.9899, 0.5708, 0.7886], ["O", 0.437, 0.446, 0.2116], ["Al", 0.481, 0.3606, 0.5586], ["Sm", 0.1485, 0.0225, 0.7688], ["Sm", 0.7433, 0.2967, 0.4255], ["Sm", 0.4358, 0.6439, 0.7238], ["O", 0.334, 0.3252, 0.5574], ["Al", 0.793, 0.5663, 0.2216], ["O", 0.618, 0.6769, 0.8019], ["O", 0.5236, 0.4747, 0.6526], ["Sm", 0.2524, 0.1113, 0.173], ["Sm", 0.9073, 0.8169, 0.9146], ["Al", 0.3648, 0.8805, 0.6047], ["Sm", 0.7108, 0.5687, 0.9528], ["O", 0.0734, 0.7401, 0.5679], ["O", 0.8865, 0.6584, 0.6845], ["O", 0.3821, 0.3644, 0.8336], ["O", 0.0462, 0.7483, 0.0762], ["O", 0.8994, 0.6156, 0.9077], ["O", 0.8672, 0.8736, 0.5309], ["O", 0.9608, 0.8876, 0.2716], ["O", 0.4514, 0.0255, 0.1386], ["O", 0.0543, 0.1446, 0.1465], ["O", 0.1055, 0.263, 0.5962], ["O", 0.5001, 0.1019, 0.3913], ["O", 0.533, 0.3781, 0.4163], ["O", 0.6592, 0.0171, 0.5588], ["O", 0.2597, 0.6064, 0.6245], ["Sm", 0.088, 0.9116, 0.4322], ["O", 0.8056, 0.4196, 0.5629], ["O", 0.8579, 0.2358, 0.0107], ["Sm", 0.0229, 0.5397, 0.0547], ["Sm", 0.2549, 0.7484, 0.9917], ["O", 0.8447, 0.216, 0.26], ["O", 0.7221, 0.7725, 0.9866], ["Sm", 0.3444, 0.8191, 0.3024], ["O", 0.3515, 0.618, 0.3733], ["O", 0.6933, 0.6419, 0.4702], ["O", 0.525, 0.8952, 0.9326], ["O", 0.2721, 0.9781, 0.9732], ["O", 0.742, 0.1657, 0.8015], ["O", 0.9905, 0.8909, 0.7451], ["O", 0.0701, 0.1578, 0.3744], ["Al", 0.844, 0.123, 0.9107], ["Sm", 0.7257, 0.3231, 0.1239], ["O", 0.5406, 0.7952, 0.3277], ["O", 0.2774, 0.8342, 0.7299], ["Sm", 0.2618, 0.1534, 0.4785], ["O", 0.5619, 0.2356, 0.6061], ["Al", 0.6405, 0.8219, 0.86], ["O", 0.9272, 0.6306, 0.2664], ["Al", 0.0015, 0.2589, 0.2613], ["Al", 0.0043, 0.2338, 0.4891], ["Sm", 0.8221, 0.0256, 0.6648], ["Al", 0.4635, 0.3146, 0.2902], ["O", 0.3963, 0.0318, 0.5923], ["O", 0.0379, 0.4292, 0.8815], ["O", 0.2235, 0.5591, 0.0938], ["O", 0.2023, 0.2079, 0.8195], ["Al", 0.0198, 0.7528, 0.2296], ["O", 0.395, 0.7706, 0.1216], ["O", 0.1465, 0.7427, 0.3218], ["Sm", 0.2356, 0.4641, 0.2712], ["Sm", 0.5873, 0.2997, 0.8101], ["O", 0.831, 0.4888, 0.0951]]}, "run_times": ["r²SCAN and HSE06 on the channel's crystal in our DFT code (8 atoms): 8 s on 16 vCPUs (Intel Xeon).", "melt, quench and vibrations of the glass with PET-MAD, 6 runs (105 atoms): 971 to 1,984 s each on 4 vCPUs (AMD EPYC, Intel Xeon).", "r²SCAN relaxation of the glass in our DFT code, 6 runs (105 atoms): 151 to 386 s each on 16 vCPUs (Intel Xeon).", "levels of the glass in our DFT code, once with HSE06 and twice with dielectric-dependent PBE0, 6 runs (105 atoms): 282 to 460 s each on 16 vCPUs (Intel Xeon).", "melt and quench of the insulator on the channel with PET-MAD, 10 runs (280 atoms): 544 to 1,414 s each on 16 vCPUs (AMD EPYC, Intel Xeon).", "r²SCAN relaxation of the stack in our DFT code, 10 runs (376 atoms): 192 to 633 s each on 16 vCPUs (Intel Xeon)."]}